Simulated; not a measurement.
{"formula": "BaSnS2", "space_group": "Pmc2_1", "property": "band gap", "method": {"name": "HSE06, without phonons or spin–orbit coupling, but for the values that name the coupling", "program": "dft", "known_error": "In our tests on 150 semiconductors to which it gave 1 to 4 eV, HSE06 missed the measured gap by 0.3 eV on average, and was up to about 1 eV too narrow in ionic ones."}, "notes": ["The change that spin–orbit coupling makes to the gap is from HSE06 made self-consistent with it.", "Coordinates of k are in the reciprocal axes of the conventional cell."], "structure": {"cell": {"a": 4.35, "b": 4.349, "c": 11.775}, "sites": [["Ba", "2a", 0, 0.1915, 0], ["Sn", "2b", 0.5, 0.3751, 0.2358], ["S", "2a", 0, 0.2635, 0.7247], ["S", "2b", 0.5, 0.3103, 0.4439]], "relaxed_in": "r²SCAN+rVV10", "starting_structure": "a calculated one from the Open Quantum Materials Database"}, "values": {"band_gap_eV": 1.17, "gap_type": "indirect", "valence_top_at": "zone-boundary point k = (0.5, 0, 0)", "conduction_bottom_at": "zone-boundary point k = (0, 0.5, 0)", "least_direct_gap_eV": 1.24, "least_direct_gap_at": "zone-boundary point k = (0, 0.5, 0)", "band_gap_with_spin_orbit_eV": 1.16, "least_direct_gap_with_spin_orbit_eV": 1.23}, "measured": ["Measured on BaSnS2 (monoclinic, P21/c): band gap 2.4 eV."], "ground_state": {"method": "r²SCAN+rVV10", "program": "dft", "energy_above_hull_meV_per_atom": 9, "band_gap_eV": 0.92, "band_gap_with_spin_orbit_eV": 0.91, "magnetic_order": "none"}, "notes_on_the_results": {"notes": ["The remaining notes are on the crystal's structure and ground state.", "The crystal lies 9 meV per atom above another structure of this formula, a measured one (COD 2106986) in space group P2_1/c."]}, "run_times": {"this_property": ["HSE06 single point with band energies, 2 runs (8 atoms): 8 s (18 k-points, bands at 2 k-points) and 14 s (72 k-points, bands at 3 k-points) on 16 vCPUs (AMD EPYC).", "HSE06+SOC single point with band energies (8 atoms, 18 k-points, bands at 2 k-points): 64 s on 16 vCPUs (Intel Xeon).", "Together these used 23 vCPU-minutes."]}}